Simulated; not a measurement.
{"formula": "CsH", "space_group": "Fm-3m", "property": "surface energy and band edges", "of": {"face": "(1 1 1)", "termination": "half a plane of Cs, with H at 1.82 Å beneath it as cut"}, "method": {"name": "r²SCAN+rVV10 on a slab, with HSE06 for the band edges that are marked so", "program": "dft", "known_error": "In our tests on ten faces, ionisation energies were on average 0.4 eV off in HSE06 and 0.8 in r²SCAN, and up to 1.1 and 1.7 too low (MgO), and seven faces' affinities 0.3 and 0.4 eV off on average, and up to 0.9 and 1.2; the surface energy is untested."}, "notes": ["The cut leaves half of one plane on each side, and a face that ends in a whole plane can have very different values.", "The cut breaks 17.5 Cs–H (3.14 Å) bonds per nm², for the two new faces together.", "The slab is bare and stoichiometric. A learned potential (PET-OMat) chose its cut and starting positions, from which r²SCAN+rVV10 relaxed it, with its middle held. A reconstruction may have been missed.", "The remaining notes are on the crystal's structure and ground state.", "A real form can lie above another if it is made at high pressure or temperature. DFT can also misrank two forms, as r²SCAN puts rutile above anatase, and hcp Co above bcc.", "The gap in r²SCAN+rVV10 is typically 20 to 30% too narrow, by our tests."], "structure": {"cell": {"a": 6.288}, "sites": [["Cs", "4a", 0, 0, 0], ["H", "4b", 0.5, 0.5, 0.5]], "relaxed_in": "r²SCAN+rVV10", "starting_structure": "a measured one from the Crystallography Open Database", "slab": {"atoms": 24, "thickness_A": 21.8, "surface_cell": {"a": 4.45, "b": 7.7, "gamma": 90.0}}}, "values": {"surface_energy_J_per_m2": 0.38, "ionisation_energy_eV": 1.94, "electron_affinity_eV": -0.61, "ionisation_energy_hse06_eV": 2.35, "electron_affinity_hse06_eV": -0.87, "tensile_surface_stress_averaged_over_directions_N_per_m": -0.1, "outer_atoms_move_out_from_slab_middle_A": {"Cs": -0.32}}, "ground_state": {"method": "r²SCAN+rVV10", "program": "dft", "energy_above_hull_meV_per_atom": 6, "magnetic_order": "none"}, "notes_on_the_results": {"notes": ["The slab's lowest empty level lies 0.9 eV below the crystal's conduction band. It isn't counted as a state of the face, since it is bound by under 0.7 eV, if at all, and so probably spreads into the vacuum.", "Another cut of this face gives 0.4 J/m².", "The remaining notes are on the crystal's structure and ground state.", "The crystal lies 6 meV per atom above another structure of this formula, one from the Materials Project in space group Pm-3m."]}, "run_times": {"this_property": ["The learned potential PET-OMat, first guess at the structure, which DFT may not use (2 atoms): 9 s on 4 vCPUs (AMD EPYC).", "The learned potential PET-OMat, screening and relaxations of candidate slabs, 3 runs (at most 128 atoms): from 24 s (1 face) to 64 s (8 faces) on 16 vCPUs (AMD EPYC), summing to 1.9 min.", "r²SCAN+rVV10 relaxation in a fixed cell, 2 runs (16 k-points, cell with vacuum): 18 s (14 atoms, 2 steps) and 20 s (10 atoms, 4 steps) on 4 vCPUs (Intel Xeon).", "r²SCAN+rVV10 relaxation in a fixed cell, 8 runs (cell with vacuum): from 6 s (14 atoms, 12 k-points, 4 steps) to 45 s (40 atoms, 6 k-points, 3 steps) on 16 vCPUs (Intel Xeon), summing to 2.8 min.", "r²SCAN+rVV10 single point, 15 runs: from 6 s (2 atoms, 200 k-points) to 39 s (20 atoms, 20 k-points, cell with vacuum) on 4 vCPUs (Intel Xeon), summing to 3.8 min.", "r²SCAN+rVV10 single point, 4 runs (cell with vacuum): from 9 s (24 atoms, 15 k-points) to 29 s (40 atoms, 12 k-points) on 16 vCPUs (Intel Xeon), summing to 61 s.", "r²SCAN+rVV10 single point with band energies, 5 runs (cell with vacuum): from 7 s (14 atoms, 25 k-points, bands at 23 k-points) to 50 s (40 atoms, 12 k-points, bands at 16 k-points) on 16 vCPUs, summing to 2.1 min.", "r²SCAN+rVV10 single point with band energies (2 atoms, 5×5×5 k-mesh, bands at 1 k-point): 6 s on 4 vCPUs (Intel Xeon).", "HSE06 single point with band energies (2 atoms, 5×5×5 k-mesh, bands at 1 k-point): 6 s on 16 vCPUs (AMD EPYC).", "HSE06 single point, 5 runs (cell with vacuum): from 6 s (10 atoms, 9 k-points) to 26 s (28 atoms, 4 k-points) on 16 vCPUs, summing to 86 s.", "Together these used 2.8 vCPU-hours.", "These runs were for 5 cuts of its faces together."]}}